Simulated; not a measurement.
{"formula": "Y6As2PSe3", "space_group": "C2/m", "property": "optical response and colour of a metal", "method": {"name": "r²SCAN", "program": "dft", "known_error": "In our tests on 21 metals, its reflectance near 633 nm missed the measured one by 4 percentage points in the median, but by 19 to 28 in copper, TiN and AuAl₂, and in an earlier test by 38 in VN."}, "notes": ["The spectrum is that of independent particles, without local fields or spin–orbit coupling. The free electrons' damping isn't calculated, but taken as 0.1 eV. The transitions between bands are smeared by 0.1 eV, and their lifetimes, which would smooth peaks and dips, are left out.", "A reflectance is a flat surface's at normal incidence, and the colour is that of its mirror reflection in daylight. They and ε are means over polarisations. The film is free-standing and has that mean ε, and the sunlight is AM1.5G. The sphere is far smaller than the wavelength, and a value for a range is a mean over photon energy. The dip is the lowest clear local minimum from 390 to 750 nm, and its place is only rough.", "The lowest plasmon is taken as the first energy at which ε₁ rises through zero with an ε₂ under 2, or under 5 if that zero is sharp. The strongest peak of energy loss can lie far higher."], "values": {"unscreened_plasma_energy_of_free_electrons_eV": 4.06, "least_unscreened_plasma_energy_over_polarisations_eV": 3.54, "polarisation_of_plasmon_and_onset": "in the direction in which the crystal conducts best", "lowest_plasmon_eV": 1.74, "interband_onset_eV": null, "width_of_clear_window_above_plasmon_eV": 0.39, "reflectance_percent": {"450 nm": 25, "550 nm": 18, "633 nm": 8, "650 nm": 7}, "permittivity_at_633_nm": {"ε1": 2.5, "ε2": 1.2}, "dip_in_reflectance": {"wavelength_nm": 660, "reflectance_percent": 6}, "interband_ε2": {"0.5 eV": 13, "0.75 eV": 4.4, "1 eV": 7.6, "1.25 eV": 2.9, "1.5 eV": 1.6, "2 eV": 0.99, "3 eV": 5.7, "5 eV": 8.1}, "colour_CIELAB": {"L*": 48, "a*": -10, "b*": -15, "C*": 18}, "sunlight_absorbed_by_an_opaque_piece_percent": 54, "daylight_through_a_10_nm_film_percent": 77, "width_of_hyperbolic_range_eV": 0.0, "absorption_of_a_small_sphere_in_water_um2_per_um3": {"400 to 700 nm": 8.4, "700 to 1350 nm": 26}, "mean_interband_ε2_from_800_to_2500_nm": 5.2}, "structure": {"cell": {"a": 17.849, "b": 4.069, "c": 8.192, "beta": 103.72}, "sites": [["Y", "4i", 0.1598, 0, 0.0869], ["Y", "4i", 0.1688, 0, 0.5758], ["Y", "4i", 0.4979, 0, 0.7659], ["As", "4i", 0.3333, 0, 0.667], ["P", "2a", 0, 0, 0], ["Se", "2c", 0, 0, 0.5], ["Se", "4i", 0.3322, 0, 0.1667]], "relaxed_in": "r²SCAN", "starting_structure": "a calculated one from the Alexandria database"}, "ground_state": {"method": "r²SCAN", "program": "dft", "energy_above_hull_meV_per_atom": 0, "magnetic_order": "none"}, "notes_on_the_results": {"notes": ["The free electrons' plasma energy is 4.06 eV (4.4 along b, 4.2 at 26° from a and 3.5 at 12° from c). The plasmon is given for light polarised in the direction in which the crystal conducts best. With the transitions between bands, the lowest plasmon lies at 1.74 eV, where that polarisation's ε₁ rises through zero and ε₂, with the free electrons' part, is 0.90.", "Up to 8 eV, the mean ε₂ of the transitions between bands has local peaks of 9.4 at 0.9 eV and 8.7 at 5.6 eV. For light polarised in the direction in which the crystal conducts best, the ε₂ of the transitions between bands is already over 1 at 0.3 eV, the lowest energy that is looked at, so no onset is given. But it falls under 1 higher up. Counting only energies below 5 eV, it stays there longest from 1.31 eV, and that stretch ends at 2.13 eV. It stays under 1 from the plasmon up to 2.13 eV, which is a clear window of 0.39 eV.", "At 633 nm, depending on the polarisation, the reflectance runs from 6 to 11%, a contrast of 5 points.", "Between 0.5 and 5 eV, a small sphere of it in water absorbs with its most prominent peak at 1.51 eV, where its cross-section for each volume is 97 μm² per μm³ and ε is −3.4 + 1.2i for the polarisation that absorbs most. The sphere's plasmon needs ε₁ near −3.5 and a small ε₂.", "From 6.39 eV to 7.21 eV, ε₁ is negative for one polarisation and positive for another. But to count as hyperbolic it has to be larger in size than ε₂ in both, and no such range is 0.05 eV wide. Within that stretch it comes nearest at 6.88 eV, where ε is −1.2 + 7.3i along b and 0.75 + 6.9i at 34° from c."]}, "run_times": {"this_property": ["r²SCAN single point with independent-particle optics (12 atoms, 240 k-points, 120-point k-mesh for the optics, 187 bands, k·p interpolation between the k-points): 59 s on 16 vCPUs (AMD EPYC)."]}}